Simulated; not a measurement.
{"property": "adsorption energy", "adsorbate": "Si(OEt)4", "adsorbate_name": "tetraethoxysilane", "adsorbate_formula": "C8H20O4Si", "surface": "bare monoclinic HfO₂(001)", "series": ["Adsorption of the compounds SiX4 on bare monoclinic HfO₂(001), changing the ligands", "Adsorption of Si(OEt)4 on monoclinic HfO₂(001), changing how the surface is ended"], "definition": "The energy of the slab with one adsorbate, less those of the relaxed clean slab and the free adsorbate, so that a negative one means binding. It has no zero-point, thermal or spin–orbit term.", "method": "Plane-wave PAW DFT, with a dipole correction and Gaussian smearing of 0.01 eV, extrapolated to none. r²SCAN+rVV10 relaxed the slabs at a cutoff of 570 eV with the Γ point. rev-vdW-DF2, RPBE-D3, HSE06-D3 and ωB97M-V are self-consistent single points on those structures, at 510 eV (570 for ωB97M-V). D3 is the dftd3 library's, with zero damping for RPBE and Becke–Johnson damping for HSE06. The free adsorbate is in a box, at Γ, relaxed from a conformer that the learned potential OrbMol chose. The DFT code's cutoffs are the middle of a smooth edge, and its single points have its search for lower electronic states. The slab's runs have no spin, and that with the adsorbate was tested for a magnetic state.", "slab": "The slab was cut from the bulk crystal, with 4 trilayers, of which the lowest is held. Its back is bare and relaxed. Its cell has 64 O and 32 Hf, and one adsorbate on one side, which is 0.95 per nm².", "search": "The learned potential PET-MAD with D3 and another learned potential proposed poses from 240 starts and 48 further moves. DFT took a few steps in 13 trials, and went on to relax 4. The search was for the whole molecule, and didn't look for its reactions, whose products may lie much lower. Starts were put in contact, so a barrier may lie between the gas and a structure here.", "known_errors": "Against 25 measured energies of small molecules on bare MgO, TiO₂ and ZnO, r²SCAN+rVV10 passed our check. It missed them by 0.12 eV on average (20% of their mean), always binding too strongly, and changes between like cases by 0.08 eV (23%). The other methods' errors in the energies were 9% in rev-vdW-DF2, 17% in RPBE-D3, 24% in HSE06-D3 and 19% in ωB97M-V. None of those adsorbates had Si, so this case counts as unchecked. In 76 adsorptions of molecules on silicon and, less often, its oxide and nitride, mostly weak ones, the mean differences from our values corrected to CCSD(T) were 8% (0.05 eV) for r²SCAN+rVV10, 10% for rev-vdW-DF2, 12% for ωB97M-V, 15% for RPBE-D3 and 17% for HSE06-D3. In 70 random cases, two searches that were at least as thorough as this one differed by over 0.05 eV in five (by up to 1.2 eV, or about 50%), and in a sixth only one of them found a minimum with the molecule whole. So a lower structure is missed in a few per cent or more. In 25 cases, 1.3 to 2 times the area moved the energy by 0.02 eV on average (1%), and 0.19 at most. In 27 cases on nine crystalline faces, a slab half as thick again moved it by 0.01 eV on average (1%) and 0.08 at most, but on rutile TiO₂(110) the thickness moved it by up to 0.3 eV (12%).", "notes": ["The energies here count from a higher, metastable form."], "doubts": ["Some of these results are doubtful; see the notes after them."], "adsorption_energy_eV": {"r²SCAN+rVV10": -3.65, "rev-vdW-DF2": -3.02, "RPBE-D3": -2.66, "HSE06-D3": -3.73, "ωB97M-V": -3.86}, "agreement": "The 5 functionals agree on the sign. They span 1.20 eV, or 33% of r²SCAN+rVV10's value.", "lower_product_from_another_start": {"about": "So in r²SCAN+rVV10 the whole adsorbate is at best metastable. The barrier to this wasn't calculated and may be high, and other products may lie lower.", "binding": "It is split into C6H15O3Si (bonded to the surface's Hf and O) and C2H5O (bonded to the surface's Hf). Within the adsorbate 1 Si–O bond opened. Within the slab 2 Hf–O bonds opened and 1 Hf–O bond formed.", "energy_from_the_same_zero_eV": {"r²SCAN+rVV10": -4.44, "rev-vdW-DF2": -3.69, "RPBE-D3": -3.31, "HSE06-D3": -4.54, "ωB97M-V": -4.58}}, "in_r²SCAN+rVV10": {"geometry": {"about": "A bond here is a distance within 0.4 Å of the sum of two covalent radii, or 0.3 Å with H.", "binding": "1 of its O is bonded to 1 Hf of the surface; its Si is bonded to 1 O of the surface; 1 of its O is bonded to 2 Hf of the surface.", "bonds_to_the_surface": {"adsorbate O (which had bonds to 1 C and 1 Si) to surface Hf (which had bonds to 5 O)": {"ang": [2.15, 2.39], "bond_index_ICOBI": [0.5, 0.29]}, "adsorbate Si (which had bonds to 4 O) to surface O (which had bonds to 2 Hf)": {"ang": [1.65], "bond_index_ICOBI": [0.71]}, "adsorbate O (which had bonds to 1 C and 1 Si) to surface Hf (which had bonds to 6 O)": {"ang": [2.32], "bond_index_ICOBI": [0.34]}}, "height_of_its_lowest_O_over_the_outermost_O_ang": 0.8, "its_most_changed_bonds_free_and_adsorbed_ang": {"Si–O": [[1.625, 1.951], [1.625, 1.817], [1.625, 1.646], [1.625, 1.629]], "C–O": [[1.427, 1.47], [1.427, 1.45], [1.427, 1.433], [1.427, 1.427]]}, "largest_move_in_the_slab_but_for_H_ang": {"O": 0.45}, "shortest_distance_to_its_periodic_images_ang": 2.73}, "parts_of_the_energy_eV": {"straining_the_slab": 1.43, "straining_the_adsorbate": 4.11, "between_its_periodic_images_without_the_slab": -0.07, "joining_the_two_in_those_shapes": -9.12}, "rVV10's_term_within_the_whole_eV": -1.05, "bader_charges_e": {"net_on_the_adsorbate's_atoms": 0.11, "at_its_closest_bonds_before_and_after": {"adsorbate Si (which had bonds to 4 O)": [3.32, 3.31], "surface O (which had bonds to 2 Hf)": [-1.32, -1.53], "surface Hf (which had bonds to 6 O)": [2.67, 2.73], "adsorbate O (which had bonds to 1 C and 1 Si)": [-1.42, -1.36]}}, "dipole_of_the_free_adsorbate_debye": 0.01, "shift_of_the_vacuum_level_on_adsorption_eV": -1.14, "other_relaxed_structures": [{"binding": "2 of its O are each bonded to 1 Hf of the surface; its Si is bonded to 1 O of the surface. Within the slab 1 Hf–O bond opened and 1 Hf–O bond formed.", "closest_bonds": ["adsorbate O (which had bonds to 1 C and 1 Si) to surface Hf (which had bonds to 5 O), 2.10 Å", "adsorbate O (which had bonds to 1 C and 1 Si) to surface Hf (which had bonds to 5 O), 2.19 Å"], "energy_from_the_same_zero_eV": -3.58}, {"binding": "2 of its O are each bonded to 1 Hf of the surface; its Si is bonded to 1 O of the surface; 1 of its H is bonded to 1 Hf of the surface; 1 of its C is bonded to 1 Hf of the surface. Within the slab 1 Hf–O bond opened and 1 Hf–O bond formed.", "closest_bonds": ["adsorbate O (which had bonds to 1 C and 1 Si) to surface Hf (which had bonds to 5 O), 2.13 Å", "adsorbate O (which had bonds to 1 C and 1 Si) to surface Hf (which had bonds to 6 O), 2.25 Å"], "energy_from_the_same_zero_eV": -3.15}], "structure": {"about": "In Å, from the slab's nearest atom, with z along the outward normal.", "cell_ang": [[10.179, 0.0, 0.0], [0.0, 10.368, 0.0], [0.0, 0.0, 34.0]], "adsorbate": ["Si 0.17 -0.10 1.64", "C -0.58 -3.68 3.24", "C -0.96 -2.25 2.93", "O -0.04 -1.69 1.98", "H -0.45 -4.26 2.33", "H -1.37 -4.15 3.84", "H 0.35 -3.73 3.80", "H -0.94 -1.64 3.84", "H -1.97 -2.21 2.50", "C 2.47 -1.78 3.29", "C 2.96 -0.87 2.20", "O 2.00 -0.51 1.14", "H 3.33 -1.95 3.95", "H 1.68 -1.33 3.89", "H 2.15 -2.73 2.89", "H 3.29 0.09 2.62", "H 3.81 -1.32 1.69", "C -3.65 0.21 2.91", "C -2.29 0.86 2.89", "O -1.55 0.49 1.69", "H -4.25 0.54 2.06", "H -3.58 -0.88 2.89", "H -4.17 0.50 3.83", "H -2.39 1.94 2.89", "H -1.69 0.55 3.74", "C 1.79 2.79 3.67", "C 0.49 2.17 3.25", "O 0.70 0.80 2.89", "H 2.50 2.79 2.84", "H 1.63 3.82 3.99", "H 2.22 2.24 4.51", "H -0.23 2.20 4.07", "H 0.05 2.72 2.41"], "nearest_atoms_of_the_slab": ["O 0.00 0.00 0.00", "Hf -1.92 1.12 -0.33", "O 4.85 -0.16 0.09", "Hf 1.17 -1.82 -0.60", "O -0.39 -5.40 0.26", "O -3.10 -2.87 0.51", "Hf 3.12 0.99 -0.36", "O 1.96 2.42 0.49", "O 2.16 -3.25 0.47", "O -3.15 2.42 0.53", "O 2.56 -0.57 -1.60", "Hf -1.85 -4.11 -0.41", "Hf 6.00 -1.58 -0.67", "Hf 0.81 3.65 -0.61", "O -0.54 -2.81 -1.06", "O 4.55 -2.86 -1.21", "O -2.58 -0.46 -1.47", "O -0.67 2.41 -1.12", "Hf 3.44 -4.31 -0.50"]}}, "orbital_levels_from_the_vacuum_eV": {"about": "A thin slab's edges differ from a thick crystal's, and may be those of either face. An empty level within 1.2 eV of the vacuum is left out.", "r²SCAN+rVV10": {"clean_slab_over_the_whole_zone": {"highest_filled": -7.39, "lowest_empty": -3.16}, "free_adsorbate": {"highest_filled": -6.66}, "with_the_adsorbate_on_the_mesh": {"highest_filled": -6.27, "lowest_empty": -2.01, "shares_of_those_on_the_adsorbate": [0.01, 0.0]}}, "HSE06": {"clean_slab_over_the_whole_zone": {"highest_filled": -8.09, "lowest_empty": -2.76}, "free_adsorbate": {"highest_filled": -7.52}, "with_the_adsorbate_on_the_mesh": {"highest_filled": -7.0, "lowest_empty": -1.64, "shares_of_those_on_the_adsorbate": [0.02, 0.0]}}}, "notes_on_the_results": {"doubts": ["It counts as whole, but has 1 Si–O bond stretched by over 18%, and so has gone part of the way to a reaction."]}, "runs_below": "They are those on the slab with its adsorbate, and any that ran out of memory. The references' had like inputs, and are left out with their warnings. The first steps were stopped after six on purpose, which the DFT code can call a failure.", "run_times": ["run in the DFT code that needed more memory, 3 runs: 47 to 1,875 s each on 8 vCPUs (AMD EPYC, Intel Xeon).", "relaxations with a learned potential, and not DFT (129 atoms): 57 s on one shared H100.", "search for poses with the learned potential PET-MAD-S 1.6.0 and D3 (129 atoms): 2,296 s on 16 vCPUs (AMD EPYC).", "r²SCAN+rVV10 first steps from several poses in the DFT code, 4 runs (129 atoms): 249 to 739 s each on 8 vCPUs (AMD EPYC, Intel Xeon).", "r²SCAN+rVV10 relaxation, 4 runs (129 atoms): 187 to 1,059 s each on 8 vCPUs (AMD EPYC, Intel Xeon).", "r²SCAN+rVV10 single point, 4 runs (129 atoms): 379 to 764 s each on 8 vCPUs (Intel Xeon).", "rev-vdW-DF2 and RPBE single points, 2 runs (129 atoms): 74 to 75 s each on 8 vCPUs (AMD EPYC, Intel Xeon).", "HSE06 single point, 2 runs (129 atoms): 663 to 803 s each on 8 vCPUs (AMD EPYC, Intel Xeon).", "ωB97M-V single point, 2 runs (129 atoms): 1,868 to 2,435 s each on 16 vCPUs (Intel Xeon)."]}